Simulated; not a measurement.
{"formula": "ZnAsF5", "space_group": "C2/c", "property": "point defect", "of": {"defect": "F vacancy", "site": ["F", "8f", 0.2216, 0.4242, 0.4632]}, "method": {"name": "r²SCAN supercell at one k-point, searched from several starting structures in PBEsol, corrected for its size, and set against HSE06's band edges", "program": "VASP 6.6.1, with our DFT code for the band edges and the permittivity, and pydefect 0.10.1 for the correction", "known_error": "Seven anion vacancies' levels were 0.6 eV from measured ones on average; formation energies were 0.5 eV off for Schottky and Frenkel pairs, nearly all in halides, and a like calculation of neutral oxygen vacancies was 0.8 eV off."}, "notes": ["Charges from +1 to −1 were calculated, in a supercell of 70 atoms whose images lie 9.5 Å apart. There, at one mean-value k-point, away from Γ, VASP relaxed nine defect structures with PBEsol, and then, with r²SCAN, the best at each charge that the defect held. A relaxation stops, often at its first step in the second functional, once it is predicted to gain under 4 meV more in the first or 8 meV in the second, and that gain is counted. One that runs out of steps may have up to 50 meV left. The size correction (after Kumagai and Oba) uses a static permittivity of 8 to 22 by axis. Of three sites it is on the one that is lowest at a charge of +1, by 0.13 and 0.58 eV in PBEsol. Its other charges were started only there, and on another site its levels may differ.", "The remaining notes are on the crystal's structure and ground state.", "The gap of a halide in r²SCAN is typically 25 to 35% too narrow, by our tests."], "caution": "Some of these results are doubtful; see the notes after them.", "values": {"host_band_gap_eV": 6.53, "stable_charges": [1], "further_charges_may_be_stable": true, "transition_levels": [], "formation_energy_with_fermi_level_at_valence_band_top_eV": {"+1": -2.88}, "formation_energy_with_fermi_level_in_mid_gap_eV": 0.39, "growth_for_these_energies": {"favours_the_defect": "most", "chemical_potentials_from_elements_at_0_K_eV": {"F": -3.03}, "in_equilibrium_with": ["the phases into which the crystal would decompose, in its place", "elemental As", "solid AsF₃ from the Materials Project"]}, "opposite_growth": {"chemical_potentials_from_elements_at_0_K_eV": {"F": -2.27}, "in_equilibrium_with": ["the phases into which the crystal would decompose, in its place", "solid AsF₃ from the Materials Project", "solid ZnF₂ from the Materials Project", "solid Zn(AsF₆)₂ (structure by analogy)"], "adds_to_formation_energy_eV": 0.76}}, "structure": {"cell": {"a": 7.144, "b": 7.391, "c": 7.218, "beta": 102.6}, "sites": [["Zn", "4a", 0, 0, 0], ["As", "4e", 0, 0.441, 0.25], ["F", "4e", 0, 0.9152, 0.25], ["F", "8f", 0.1027, 0.2704, 0.1307], ["F", "8f", 0.2216, 0.4242, 0.4632]], "relaxed_in": "r²SCAN", "starting_structure": "a calculated one from the Alexandria database"}, "ground_state": {"method": "r²SCAN", "program": "our DFT code", "energy_above_hull_meV_per_atom": 96, "magnetic_order": "none"}, "notes_on_the_results": {"notes": ["Aligned by the mean electrostatic potential, HSE06's valence-band top lies 0.81 eV below r²SCAN's, and its conduction-band bottom 0.47 eV above r²SCAN's, whose gap is 5.25 eV with the supercell's settings. Unless it is said below, a deep level stays put while those edges move, so its depth changes by that edge's shift.", "At a charge of +1, its nearest As (at first 1.96 Å away) moves about 0.15 Å inwards, and its nearest Zn (at first 2.03 Å away) moves about 0.4 Å outwards. At a charge of −1, its nearest As (at first 1.96 Å away) moves about 0.55 Å inwards, and its nearest Zn (at first 2.03 Å away) moves about 0.6 Å inwards.", "These energies put the crystal 96 meV per atom above its competing phases of other formulas, so it is taken as level with them, which narrows the chemical potentials' range or fixes them.", "The following capture's numbers are only for information, and aren't settled, since the energy of one of its two charges isn't. At a charge of −1 the defect can capture a hole from the valence-band top, which frees 3.58 eV. The atoms then move, by 8.5 amu^½ Å in mass-weighted distance, and give 1.85 eV to phonons, so the emission peaks at 1.73 eV. Of that relaxation, 0.61 eV is the correction for the cell's size, mostly for the ions' polarisation beyond it. The motion and its forces are only those within the cell. By the forces that set off that motion, the phonons' mean energy is 37 meV, and so the Huang–Rhys factor is 50. That makes the band 0.62 eV wide at half its height in the cold, and 0.79 eV at 300 K. The two states' parabolas cross 0.41 eV up, which is the classical barrier to capture without light. Any error in HSE06's gap passes into these energies. This capture is at the level (0/−1), 3.58 eV above the valence-band top and 2.95 eV below the conduction-band bottom. That isn't among the levels above, since the state at a charge of 0 misses being stable by 0.46 eV where it comes nearest. In that state, with one unpaired electron and 70% of the atoms' spin on one As, its nearest As (at first 1.96 Å away) moves about 0.45 Å inwards, and its nearest Zn (at first 2.03 Å away) moves about 0.15 Å outwards.", "At a charge of −1, but for the move of the conduction-band bottom to HSE06's, electrons are bound hardly more deeply than in the perfect crystal, if at all, and may lie on the host. So that charge isn't counted. Whether a charge more negative than +1 is stable isn't known, since that turns on an energy that this method can't give.", "These numbers aren't settled, and are only for information. With the Fermi level at the valence-band top, the formation energy came out at 1.61 eV at a charge of 0 and 5.20 eV at −1. Counted from the valence-band top, the runs put the level (+1/−1) at 4.04 eV.", "F₂ is taken as no richer than at 1000 K and 1 bar, and all else is at 0 K. With the Fermi level less than 2.88 eV above the valence-band top its energy is below zero, so it would form until it had pushed the Fermi level back. No growth is in equilibrium with so unstable a crystal. Its own atoms' chemical potentials are on average 0.10 eV higher than those that are used, and one element's may be many times that, which would shift the formation energies, but not the levels.", "HSE06 often makes so wide a gap too narrow, by a few tenths of an eV or, in the widest, by over 2 eV, so levels may lie further from one edge or both than is given, and one just inside the true gap may be missed. The edges' error also passes into the formation energies of charged states, and of those with a shallow or localised carrier.", "The remaining notes are on the crystal's structure and ground state.", "The crystal's relaxation moved far from the starting structure."]}, "run_times": {"this_property": ["Our DFT code, r²SCAN single point (14 atoms, 50 k-points): 13 s on 4 vCPUs (Intel Xeon).", "Our DFT code, r²SCAN single point (14 atoms, 240 k-points): 5 s on 16 vCPUs (AMD EPYC).", "Our DFT code, HSE06 single point with band energies (14 atoms, 45 k-points, bands at 6 k-points): 44 s on 16 vCPUs (AMD EPYC).", "Our DFT code, r²SCAN single point with band energies (14 atoms, 96 k-points, bands at 4 k-points): 29 s on 4 vCPUs (Intel Xeon).", "Our DFT code, r²SCAN DFPT Γ-point phonons, permittivity and Born charges with their ground state (14 atoms, 50 k-points, further k-points of its own for the field's response): 20 s on 16 vCPUs (AMD EPYC).", "pydefect, finite-size charge corrections, 9 runs: 2 to 4 s each on 4 vCPUs, summing to 25 s.", "Its runs, timed or not, include those on the perfect crystal, and any on an element, but not those behind its hull of competing phases."]}}